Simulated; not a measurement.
{"formula": "Na3As", "space_group": "P6_3/mmc", "property": "point defect", "of": {"defect": "Mn on Na's site", "site_is_one_of": [["Na", "2b", 0, 0, 0.25], ["Na", "4f", "1/3", "2/3", 0.5808]]}, "method": {"name": "r²SCAN supercell at one k-point, searched from several starting structures in PBEsol, corrected for its size, and set against HSE06's band edges", "program": "VASP 6.6.1, with our DFT code for the band edges and the permittivity, and pydefect 0.10.1 for the correction", "known_error": "Twenty-nine levels of Ti to Cu, nearly all in tetrahedral semiconductors, were 0.2 eV from measured ones on average, but both in gaps of over 3.5 eV were 0.8 too high; formation energies were 0.5 eV off for Schottky and Frenkel pairs, nearly all in halides, and a like calculation of neutral oxygen vacancies was 0.8 eV off."}, "notes": ["Charges from +4 to 0 were calculated, in a supercell of 48 atoms whose images lie 10.1 Å apart. There, at one mean-value k-point, away from Γ, VASP relaxed 25 defect structures with PBEsol, and then, with r²SCAN, the best at each charge that the defect held. A relaxation stops, often at its first step in the second functional, once it is predicted to gain under 4 meV more in the first or 8 meV in the second, and that gain is counted. One that runs out of steps may have up to 50 meV left. The size correction (after Kumagai and Oba) uses a static permittivity of 12.2 to 13.4 by axis.", "Only the nearest neighbours are listed, so longer bonds may be left out."], "caution": "Some of these results are doubtful; see the notes after them.", "values": {"stable_charges": null, "transition_levels": null, "formation_energy_with_fermi_level_at_valence_band_top_eV": null, "formation_energy_with_fermi_level_in_mid_gap_eV": null}, "structure": {"cell": {"a": 5.04, "c": 8.976}, "sites": [["Na", "2b", 0, 0, 0.25], ["Na", "4f", "1/3", "2/3", 0.5808], ["As", "2c", "1/3", "2/3", 0.25]], "relaxed_in": "r²SCAN", "starting_structure": "a calculated one from the Materials Project"}, "ground_state": {"method": "r²SCAN", "program": "our DFT code", "energy_above_hull_meV_per_atom": 0, "magnetic_order": "none"}, "notes_on_the_results": {"notes": ["The band edges are HSE06's, by our DFT code, 0.7 eV apart. Aligned by the mean electrostatic potential, HSE06's valence-band top lies 0.23 eV below r²SCAN's, and its conduction-band bottom 0.18 eV below r²SCAN's, whose gap is 0.69 eV with the supercell's settings. Unless it is said below, a deep level stays put while those edges move, so its depth changes by that edge's shift.", "The defect's levels aren't settled, since at a charge of +4 and +3 the whole cell rearranged. Started from the same rearrangement, the perfect supercell gains nothing that matters in PBEsol, so the rearrangement is the defect's own, and reaches too far for this cell.", "The study goes on without counting those runs of the defect, so none of the numbers below is settled. That leaves no calculated state at a charge of +4 and +3, though one there may be stable. It may lie far lower, so any formation energy below may be far too high, and any charge beyond those that were calculated is a guess. As the Fermi level rises through the gap, the defect's charge goes from +1 to 0. (+1/0) isn't settled: at a charge of 0, a further electron may well be held like the one before it, but this method can't show by how much. It isn't known whether the defect can turn negative.", "At a charge of +1, with five unpaired electrons and 98% of the atoms' spin on one Mn, it has 3 As at 2.58 to 2.63 Å and 6 Na at 3.22 to 3.30 Å, where Na had 3 As at 2.91 Å and 6 Na at 3.28 Å.", "Formation energy, not settled: −0.06 eV with the Fermi level in mid-gap (−0.43 eV at the valence-band top and 0.30 eV or less at the conduction-band bottom), under the conditions of growth that favour the defect most, with chemical potentials, counted from the elements at 0 K, of 0.00 eV for Mn and −0.08 eV for Na, in equilibrium with elemental Mn and solid NaMnAs from the Materials Project. Where the energy is below zero, the defect would form until it had moved the Fermi level.", "At a charge of +4, +3 and +2 at least one starting structure didn't settle, or rearranged the whole cell, and is left out. It didn't settle on every site, so a lower one may have been missed. Where Mn has a partly filled d or f shell, its levels are less sure, since r²SCAN misplaces such a shell.", "These further numbers aren't settled. A state at a charge of +4 isn't counted, since the whole cell rearranged. If it is counted, then by r²SCAN's own states, at +4, +2, +1 and 0, (+1/0) lies 0.67 eV inside the conduction band, and the uncounted state at a charge of +4 misses being stable by 3.31 eV.", "The remaining notes are on the crystal's structure and ground state.", "At its size, the gap in r²SCAN is typically 20 to 40% too narrow, by our tests, and can be under half the real one."]}, "run_times": {"this_property": ["Our DFT code, r²SCAN single point (8 atoms, 75 k-points): 5 s on 4 vCPUs (Intel Xeon).", "Our DFT code, HSE06 single point with band energies (8 atoms, 81 k-points, bands at 1 k-point): 29 s on 16 vCPUs (Intel Xeon).", "Our DFT code, r²SCAN single point with band energies (8 atoms, 144 k-points, bands at 4 k-points): 8 s on 4 vCPUs (Intel Xeon).", "Our DFT code, r²SCAN DFPT Γ-point phonons, permittivity and Born charges with their ground state (8 atoms, 320 k-points, further k-points of its own for the field's response): 54 s on 16 vCPUs (Intel Xeon).", "pydefect, finite-size charge corrections, 21 runs: 2 to 3 s each on 4 vCPUs, summing to 50 s.", "Its runs, timed or not, include those on the perfect crystal, and any on an element, but not those behind its hull of competing phases."]}}